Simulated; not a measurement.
{"formula": "PtCrTiO6", "space_group": "P4_2nm", "property": "magnetocrystalline anisotropy and orbital moments", "method": {"name": "r²SCAN with spin–orbit coupling, by second variation with a local stand-in for r²SCAN's exchange–correlation kernel in the spins' response", "program": "dft", "known_error": "On 20 ferromagnetic metals in our tests, given their measured structures and orders, it had the measured easy direction for 15 and the anisotropy constant within a factor of two for 10, but another order can reverse its sign."}, "notes": ["The finest k-mesh has 1,728 points, with 108 empty bands and a smearing of 0.1 eV.", "An element's sites are numbered as they come in the structure.", "The remaining notes are on the crystal's structure and ground state.", "Without a U, r²SCAN can turn an insulating oxide or halide with moments into a metal.", "r²SCAN can give a metal moments that are too large, or that the real one lacks, and can choose the wrong order."], "structure": {"cell": {"a": 4.529, "c": 8.999}, "sites": [["Pt", "2a", 0, 0, 0], ["Cr", "2a", 0, 0, 0.3352], ["Ti", "2a", 0, 0, 0.6659], ["O", "4c", 0.1938, 0.1938, 0.1733], ["O", "4c", 0.1913, 0.1913, 0.5008], ["O", "4c", 0.2032, 0.2032, 0.8295]], "relaxed_in": "r²SCAN", "starting_structure": "a calculated one from the Alexandria database"}, "values": {"anisotropy_constant_MJ_per_m3": null}, "ground_state": {"method": "r²SCAN", "program": "dft", "energy_above_hull_meV_per_atom": 25, "magnetic_order": "ferromagnetic"}, "notes_on_the_results": {"notes": ["None of the figures below is given as a value, since it is an oxide or a halide that comes out as a metal, which is often false and then spoils the anisotropy.", "Spin–orbit coupling is added to the collinear state by second variation. In r²SCAN the spin moments within atomic spheres are Pt −0.04, Cr 1.82, Ti 0.05, O1 −0.03, O3 −0.06 μB. The net spin moment gives μ₀M = 0.25 T.", "The spins come out lying in the plane at right angles to c. Along c they cost 0.090 meV per magnetic atom more, so K = −0.155 MJ/m³, to within about 0.027 from the k-points and their smearing.", "Orbital moments within atomic spheres, in second variation, with the spins along c and then along [110], and positive where parallel to the atom's spin: Cr −0.049 and −0.029; Ti −0.001 and 0.003; O1 0.003 and 0.002; O2 0.003 and 0.002; O3 0.002 and 0.003 μB."]}, "run_times": {"this_property": ["r²SCAN single point with force-theorem magnetic anisotropy, 2 runs (18 atoms, 216 k-points, spin-polarised): 70 s and 3.1 min (1,728-point k-mesh for the non-self-consistent bands) on 16 vCPUs (AMD EPYC).", "pymatgen, Ewald sums of magnetic dipoles: 1 s on 4 vCPUs (AMD EPYC).", "Together these used 69 vCPU-minutes."]}}